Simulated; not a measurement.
{"formula": "SrMg9Ga3", "space_group": "C2/m", "property": "surface energy and work function", "of": {"face": "(0 2 1)", "terminations": ["SrMg4, with Mg at 1.48 Å beneath it as cut", "Mg, with Mg at 0.71 Å and MgGa3 at 1.02 Å beneath it as cut"]}, "method": {"name": "r²SCAN on a slab", "program": "dft", "known_error": "In our r²SCAN tests, work functions were 0.2 eV too low on average and up to 0.7 (37 faces of 16 crystals), and five elements' mean surface energies within 21% of measurement; compounds' are untested."}, "notes": ["The surface stress is rough: in our test on one face of a metal, it went from 0.8 to 1.9 N/m with the mesh and the thickness.", "The cut breaks 22.6 Mg–Mg (2.96 to 3.62 Å), 10.4 Mg–Ga (2.86 to 3.11 Å), 7.0 Sr–Mg (3.53 to 3.81 Å) and 5.2 Sr–Ga (3.82 to 3.83 Å) bonds per nm², for the two new faces together.", "The slab's two sides differ, so its energy and stress are their means, and any pair of numbers is in the order of the terminations.", "The slab is bare and stoichiometric. A learned potential (PET-OMat) chose its cut and starting positions, from which r²SCAN relaxed it, with its middle held. A reconstruction may have been missed, and no other thickness was tried."], "values": {"mean_surface_energy_J_per_m2": 0.72, "work_function_eV": [3.61, 3.49], "mean_tensile_surface_stress_averaged_over_directions_N_per_m": 0.7, "outer_atoms_move_out_from_slab_middle_A": [{"Mg": {"least": -0.11, "greatest": 0.12}, "Sr": -0.04}, {"Mg": -0.18}]}, "structure": {"cell": {"a": 5.737, "b": 14.16, "c": 7.615, "beta": 111.68}, "sites": [["Sr", "2a", 0, 0, 0], ["Mg", "2c", 0, 0, 0.5], ["Mg", "8j", 0.1018, 0.3887, 0.2141], ["Mg", "8j", 0.1721, 0.1786, 0.3472], ["Ga", "2d", 0, 0.5, 0.5], ["Ga", "4e", 0.25, 0.25, 0]], "relaxed_in": "r²SCAN", "starting_structure": "a calculated one from the Alexandria database", "slab": {"atoms": 39, "thickness_A": 15.0, "surface_cell": {"a": 5.74, "b": 10.01, "gamma": 89.7}}}, "ground_state": {"method": "r²SCAN", "program": "dft", "energy_above_hull_meV_per_atom": 42, "magnetic_order": "none"}, "notes_on_the_results": {"notes": ["Another cut of this face gives 0.75 J/m², as the mean of its two sides."]}, "run_times": {"this_property": ["The learned potential PET-OMat, first guess at the structure, which DFT may not use (13 atoms): 13 s on 4 vCPUs (Intel Xeon).", "The learned potential PET-OMat, screening and relaxations of candidate slabs, 4 runs (at most 112 atoms): from 54 s (1 face) to 5.6 min (13 faces) on 16 vCPUs, summing to 8.8 min.", "r²SCAN relaxation in a fixed cell (26 atoms, 35 k-points, cell with vacuum, 4 steps): 77 s on 4 vCPUs (AMD EPYC 9R45).", "r²SCAN relaxation in a fixed cell, 6 runs (cell with vacuum): from 62 s (26 atoms, 49 k-points, 4 steps) to 4.9 min (78 atoms, 14 k-points, 6 steps) on 16 vCPUs (Intel Xeon), summing to 14 min.", "r²SCAN single point, 13 runs: from 25 s (13 atoms, 800 k-points) to 7.0 min (78 atoms, 30 k-points, cell with vacuum) on 16 vCPUs, summing to 25 min.", "Together these used 13 vCPU-hours.", "These runs were for 7 cuts of its faces together."]}}